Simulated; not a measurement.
{"fragment": "Cl", "formula": "Cl", "covered_by": "Ta*, 27 in the cell, or 17.7 a nm²", "face": "TaSi₂(10-12)", "about": "Part of a network of reactions for the thermal atomic layer deposition of TaSi2 on itself. The slab was cut from the crystal at rev-vdW-DF2's lattice (a = 4.800, c = 6.586 Å), and is 7.6 Å thick, with its lowest 52% of atoms held and Si outermost. In rev-vdW-DF2 it had the lowest surface energy of 24 endings of 6 low-index faces that aren't polar, each in its smallest cell, at chemical potentials midway between those of the film's equilibria with its two neighbouring solids. In rev-vdW-DF2's tests of this slab with Cl, CO and an adatom, a finer k-mesh than the energies' moved an energy of adsorption by up to 0.009 eV (0.6%), a wider cell (where the site was the same) by 0.01 eV (0.7%), and more held layers by 0.06 eV (3.8%), where the percentages are of those energies' mean size.", "method": "Plane-wave PAW DFT in our DFT code. rev-vdW-DF2 made the structures and vibrations, from starts that learned potentials proposed, and r²SCAN+rVV10, optB88-vdW and RPBE are single points on those structures. optB88-vdW is close kin to rev-vdW-DF2, so their agreement shows little. RPBE has no dispersion, so it binds large fragments too weakly, to the slab and to each other. A star marks what is adsorbed. Energies are electronic, with no zero-point energy unless they say so. PET-MAD ran with D3 dispersion. The slab is Ta27Si60, with its lowest 45 atoms held, in a cell of 1.53 nm² by 25 Å, with a dipole correction. Its k-mesh is 2×2 shifted for structures and 3×3 shifted for energies, which are extrapolated from a Gaussian smearing of 0.2 eV. Each energy had a search for lower electronic states. rev-vdW-DF2's also tested for a magnet, and the other methods have spin only where it found one. In a bond or a structure the slab's atoms are marked (s) and the layer's (l), and z is from the slab's highest atom under the layer alone. Atoms count as bonded within 1.22 times the sum of their covalent radii plus 0.1 Å, and hollows of different stacking aren't told apart. Wavenumbers are with the slab held still, so by the reduced mass the stretch of a bond to one of its atoms is too low, by up to about half where that atom is much the lighter. The layer is held still too, so the stretch of a heavy atom's bond to one of its light atoms can be several times too low. The layer serves as the surface. Its atoms stay near their places in the lowest arrangement found in which all touch the slab, and none of the slab's moves by over about 1.8 Å. Each energy is taken against that layer alone. Whatever the equation names is added to the whole layer. Whether such a layer would form, or last at a process's temperature, isn't tested here.", "the_layer_alone_in_rev-vdW-DF2": {"copies_by_their_bonds": {"Ta to 1 Si": 9, "Ta to 3 Si and 1 Ta": 4, "Ta to 3 Si and 2 Ta": 3, "Ta to 2 Si and 1 Ta": 3, "Ta to 4 Si and 3 Ta": 3, "Ta to 5 Si and 2 Ta": 3, "Ta to 2 Si": 2}, "contacts_of_bonding_length_between_copies": {"Ta–Ta": 88}, "it_rebuilds_the_face": "It moves atoms of the slab by up to about 1.7 Å."}, "known_errors": ["Against 9 binding energies of H, O and small molecules on Ru, Rh and Ir, derived from measurements, the mean absolute error was 0.33 eV (29% of the mean size) in rev-vdW-DF2, 0.49 (43%) in r²SCAN+rVV10, 0.33 (29%) in optB88-vdW and 0.29 (25%) in RPBE. In rev-vdW-DF2, all of them were too strong. RPBE's error is mostly that of NH₃ and two alkanes, which it binds too weakly or not at all. In rev-vdW-DF2, 7 differences between them of over 0.2 eV (0.61 on average) were 25% off, and 100% had the right sign. So rev-vdW-DF2 missed our pass mark (0.2 eV and 25%, with differences under 50% off and 85% right in sign). Trends between faces are barely tested. No measured case had a halogen, a precursor or a large ligand, or was on Mo or a compound.", "That check is of clean faces. Among spectators only two values were checked, water's binding among O on Ru and CO's barrier to burning among O on Rh (with 0.44 of a layer, against the measured 0.5), and the mean absolute error was 0.18 eV (20% of the mean size) in rev-vdW-DF2, 0.33 (37%) in r²SCAN+rVV10, 0.18 (21%) in optB88-vdW and 0.27 (30%) in RPBE. These are too few for a pass.", "A lower arrangement may exist. A fragment that is no step's reactant has seldom had such a start.", "Of 161 random states and tops on covered faces, a search twice as long from another seed found one lower by over 0.1 eV for 29 (18%), by 1.12 eV at most, and only a higher one for 25. It found one for 1 of the 2 that had none.", "In 14 random cases with no spin in the narrower cells, VASP's r²SCAN+rVV10 gave the saddles' heights over their two ends within 0.008 eV of this program's on average (1.0% of their mean size), and 0.04 eV at worst."], "search": "The learned potential PET-MAD relaxed 32 starts. Another learned potential relaxed the lowest again, with more starts. DFT relaxed 5 of the proposed structures.", "reaction": "Cl(g) → Cl*", "its_energy_eV": {"covered": {"rev-vdW-DF2": -4.97, "r²SCAN+rVV10": -5.18, "optB88-vdW": -4.96, "RPBE": -4.43, "range": "0.75 eV, 15% of their mean size (0.22 eV without RPBE)", "signs": "agree"}, "clean": {"rev-vdW-DF2": -3.62, "r²SCAN+rVV10": -3.72, "optB88-vdW": -3.57, "RPBE": -3.11}}, "rise_from_the_clean_face_eV": {"rev-vdW-DF2": -1.35, "r²SCAN+rVV10": -1.46, "optB88-vdW": -1.39, "RPBE": -1.32, "range": "0.14 eV, 10% of their mean size (0.11 eV without RPBE)", "signs": "agree"}, "in_rev-vdW-DF2": {"bonded": "Cl to 2 Ta", "bonded_on_the_clean_face": "Cl to 1 Si and 1 Ta", "bonds_to_the_slab_Å": {"Cl1–Ta(l)": [2.47, 2.57]}, "bader_charge_e": -0.67, "work_function_eV": {"the_layer_alone": 4.36, "with_it": 4.39}, "wavenumbers_cm-1": "83 149 257", "structure_Å": "Cl1 0.00 0.00 3.29; Ta(l) 1.32 -0.51 1.27; Ta(l) -1.60 0.68 1.39"}, "doubts": ["Some of these results are doubtful; see the notes after them."], "notes_on_the_results": {"doubts": ["Cl* moves distant atoms of the slab or the layer by up to 0.94 Å, so its energy may include a change of the face itself.", "In rev-vdW-DF2 1 of 5 starts of Cl* didn't stay as they were. The lowest of those moved an atom of the surface by 1.9 Å, 0.27 eV below the given state, which may be short-lived."]}, "run_times": ["a search for a fragment's layers with the learned potential PET-MAD (117 atoms): 2,686 s on 16 vCPUs (AMD EPYC).", "anneals by molecular dynamics, and relaxations with a learned potential, and not DFT (114 atoms): 105 s on one shared H100.", "relaxations with a learned potential, and not DFT, 2 runs (114 to 115 atoms): 2 to 9 s each on one shared H100.", "rev-vdW-DF2 relaxation of a slab in our DFT code, 10 runs (114 to 115 atoms): 230 to 525 s each on 16 vCPUs (AMD EPYC, Intel Xeon).", "rev-vdW-DF2 single point on a slab in our DFT code, with a search for lower electronic states, 2 runs (114 atoms): 47 to 702 s each on 16 vCPUs (AMD EPYC).", "a search for a fragment's poses with the learned potential PET-MAD (115 atoms): 240 s on 16 vCPUs (Intel Xeon).", "r²SCAN+rVV10 single point on a slab in our DFT code, with a search for lower electronic states, 2 runs (114 to 115 atoms): 282 to 348 s each on 16 vCPUs (AMD EPYC).", "optB88-vdW single point on a slab in our DFT code, with a search for lower electronic states, 2 runs (114 to 115 atoms): 105 to 134 s each on 16 vCPUs (AMD EPYC).", "RPBE single point on a slab in our DFT code, with a search for lower electronic states, 2 runs (114 to 115 atoms): 88 to 93 s each on 16 vCPUs (AMD EPYC).", "a run of our DFT code that needed more memory, 2 runs (115 atoms): 1,012 to 1,255 s each on 16 vCPUs (Intel Xeon).", "rev-vdW-DF2 single point on a slab in our DFT code, with a search for lower electronic states, 2 runs (115 atoms): 335 to 578 s each on 32 vCPUs (AMD EPYC, Intel Xeon).", "rev-vdW-DF2 force constants of an adsorbate by finite differences in our DFT code (115 atoms): 179 s on 16 vCPUs (AMD EPYC)."]}